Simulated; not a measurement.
{"formula": "Mn2SiO3(OH)2·H2O", "space_group": "Pca2_1", "property": "refractive index and optical absorption", "method": {"name": "r²SCAN+U+rVV10 by independent particles, moved to HSE06's gap, without excitons, local fields, phonons or spin–orbit coupling", "program": "dft", "known_error": "We have no test on magnets, and in our tests on 54 other crystals with direct gaps over 1.2 eV, it missed the refractive index measured below the gap by 3% on average."}, "notes": ["In a magnet one shift for all transitions is crude, and those within an ion's own shell, which colour many such crystals, are missing. Local fields would lower the index and the absorption most for light polarised perpendicular to its layers. In our tests on four layered semiconductors, that index less the one within the layers was 0.2 to 0.6 too high, so a large birefringence may be half the real one, and a small one many times too small or of the wrong sign.", "The onsets share the error of HSE06's gap. We have no test on such salts of divalent manganese, and in our tests on ten ionic halides without moments, to which it gave 4 to 6 eV, HSE06 was 1.1 to 2.6 eV narrower than the measured band gap.", "The remaining notes are on the crystal's structure and ground state.", "In our tests on oxides of divalent Mn or Ni, the gap in r²SCAN with a U was mostly too narrow, by up to 1.8 eV.", "r²SCAN+U+rVV10 can choose the wrong magnetic order, or give one to a crystal that really has none."], "structure": {"cell": {"a": 12.672, "b": 7.178, "c": 5.322}, "sites": [["Mn", "4a", 0.0409, 0.1696, 0], ["Mn", "4a", 0.1891, 0.183, 0.4797], ["H", "4a", -0.0006, 0.334, 0.5038], ["H", "4a", 0.0636, 0.4804, 0.6795], ["H", "4a", 0.1187, 0.889, 0.2335], ["H", "4a", 0.1818, 0.4601, 0.1288], ["Si", "4a", 0.1855, 0.7879, 0.7949], ["O", "4a", 0.0518, 0.3432, 0.6446], ["O", "4a", 0.0727, 0.6913, 0.7492], ["O", "4a", 0.0754, 0.9851, 0.3078], ["O", "4a", 0.1762, 0.3256, 0.1316], ["O", "4a", 0.1818, 0.0124, 0.8076], ["O", "4a", 0.2307, 0.7172, 0.0738]], "relaxed_in": "r²SCAN+U+rVV10 (U = 1.7 eV on Mn)", "starting_structure": "a measured one from the Crystallography Open Database"}, "values": {"refractive_index_at_long_wavelengths": 1.67, "electronic_permittivity": 2.8, "refractive_index_at_589_nm": 1.69, "birefringence_at_long_wavelengths": 0.005, "birefringence_at_589_nm": 0.003, "abbe_number": 55, "onset_of_direct_absorption_at_1_per_μm_eV": 4.99, "onset_above_band_gap_eV": 0.93, "onset_of_direct_absorption_at_10_per_μm_eV": 6.26, "direct_absorption_at_589_nm_per_μm": 0, "efficiency_of_an_ideal_solar_cell_0.5_μm_thick_by_direct_absorption_percent": 0.0}, "measured": ["Measured: refractive index 1.681 (nchwaningite, at 589 nm, least principal value).", "Measured: refractive index 1.688 (nchwaningite, at 589 nm, middle principal value)."], "ground_state": {"method": "r²SCAN+U+rVV10", "program": "dft", "energy_above_hull_meV_per_atom": 0, "magnetic_order": "antiferromagnetic"}, "notes_on_the_results": {"notes": ["Every transition is moved up by 1.14 eV, which makes the least direct gap 4.07 eV, as in HSE06. That is also its band gap, to within 0.02 eV.", "The transition across r²SCAN+U+rVV10's least direct gap, at Γ, is forbidden or nearly so: its Kane energy 2|p|²/m is under 0.01 eV. The first transition at that point whose mean Kane energy is 1 eV or more lies 2.49 eV higher.", "Direct absorption that is under 1 per μm, but can still matter in a thick piece, begins at the least direct gap of 4.07 eV.", "Some polarisation reaches 1 per μm at 4.85 eV, and at 5.20 eV all of them do, a spread of 0.35 eV. By axis, it is first reached at 4.99 eV along a, 5.20 eV along b and 4.85 eV along c."]}, "run_times": {"this_property": ["HSE06 single point with band energies (52 atoms, 18 k-points, bands at 6 k-points, spin-polarised): 2.2 min on 16 vCPUs (AMD EPYC).", "r²SCAN+U+rVV10 single point with independent-particle optics (52 atoms, 80 k-points, 40-point k-mesh for the optics, 309 bands, k·p interpolation between the k-points, spin-polarised): 3.5 min on 16 vCPUs (AMD EPYC).", "r²SCAN+U+rVV10 single point with independent-particle optics (52 atoms, 80 k-points, 1 k-point for the optics, 112 empty bands, spin-polarised): 2.9 min on 16 vCPUs (AMD EPYC).", "Together these used 2.3 vCPU-hours."]}}